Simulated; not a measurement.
{"material": "ZrO2 with Ce on 12.5% of the cation sites, with the dopants filling adjacent cation planes in turn, normal to the polar phase's a axis, stress-free", "wanted": "its permittivity, stiffness and piezoelectric constants", "series": ["ZrO2 with 4 Ce on cation sites, in a cell of 32 formula units, stress-free: the dopants' arrangement changes", "ZrO2 with 4 X on cation sites, in a cell of 32 formula units, with the dopants filling adjacent cation planes in turn, normal to the polar phase's a axis, stress-free: the element X changes"], "method": "Plane-wave PAW DFT in our DFT code, at 0 K, in a neutral periodic cell of 32 formula units, Zr28Ce4O64, with a smooth cutoff centred at 570 eV (510 in HSE06). Structures were searched with the learned potential PET-MAD, and relaxed on the forces of r²SCAN+rVV10. The search for the tetragonal phase leans against forms in which Hf and Zr lose their eighth bond, so such a form can lie lower. The cell's edges are relaxed and its angles held, but for the monoclinic one. Values in r²SCAN, PBEsol, LDA and HSE06 are each relaxed again in that functional, on its own lattice. Gaps are between the last filled and the first empty level on four k-points that include Γ, after a search for lower electronic states. Optical permittivities and Born charges are by perturbation theory, on k-points that our DFT code refines. The ions' harmonic response, the stiffness and the Berry phases are by finite differences on the k-point (¼, ¼, ¼), and in HSE06 on those four points.", "definitions": "Permittivities are relative and at fixed strain, stiffnesses are at fixed field, and piezoelectric constants are the proper ones. All are those of one domain, with no part from moving walls, hopping defects or a change of phase. Axes 1, 2 and 3 are x, y and z, which lie along or near each cell's a, b and c. In the polar phase a is the long axis, and c points along the polarisation as counted from the fluorite structure. The tetragonal phase has a cell like the fluorite's, and its fourfold axis is that of its largest shift, which is usually a. d33f is along c, with the plane across it clamped. A mean is a third of the trace. The effective polar frequency is that at which one vibration with all the Born charges' strength would give the ions' part of the permittivity. The shifts are means along axis 3, for a field or a strain along it, and linearity is tested only there. Coordinations are Hoppe's effective ones.", "known_errors": ["Mean errors of r²SCAN+rVV10 against measurements at room temperature, with marks that were set beforehand: monoclinic and polar fluorites' static permittivity, 17% on 4 values (mark 25%); bulk yttria-stabilised zirconia's static permittivity, 21% on 4 values (mark 20%) and 44% on 1 change with doping, which misses; doped tetragonal and cubic films' static permittivity, 41% on 6 values (mark 25%), which misses; yttria-stabilised zirconia's optical permittivity, 9% on 1 value (mark 10%).", "For HfO2 and its alloys alone, the sizes were off by these amounts: static permittivity −31 to +145% (8 values).", "For ZrO2 and its alloys alone, the sizes were off by these amounts: static permittivity −11 to +27% (6 values); optical permittivity +9% (1 value).", "Laboratories differ by up to about half on these permittivities. Stiffnesses, piezoelectric constants, strained films and uncompensated vacancies weren't checked against measurements.", "Against denser k-meshes, in one or two doped cells, the semilocal permittivities, stiffnesses and e33 moved by 0.2% at most, and the shears' e by under 2%, but the one k-point splits tetragonal HfO2's two equal principal values by up to 6%.", "In 16 polar cells VASP, along our DFT code's patterns of shifts, differed on average by 2.9% in the ions' part of ε33, 3.7% in e33 and 0.6% in C33.", "In 3 doped hafnias, the standard deviation between two or three quasi-random arrangements was 0 to 2% in the monoclinic phase's mean static permittivity, 1 to 5% in the polar one's, 18 to 39% in the tetragonal one's and 7 to 43% in e33.", "In 5 doped zirconias, the standard deviation between two or three quasi-random arrangements was 0 to 1% in the monoclinic phase's mean static permittivity, 1 to 10% in the polar one's, 2 to 7% in the tetragonal one's and 3 to 32% in e33."], "phases": {"polar orthorhombic (Pca2₁)": {"mean_static_permittivity": {"r²SCAN+rVV10": 27.7, "r²SCAN": 28.6, "PBEsol": 29.3, "LDA": 27.5, "HSE06": 27.6}, "static_permittivity_11_22_33": {"r²SCAN+rVV10": [23.2, 28.9, 30.9], "r²SCAN": [23.8, 30.2, 32.0], "PBEsol": [24.6, 31.1, 32.2], "LDA": [23.1, 28.8, 30.7], "HSE06": [22.6, 28.9, 31.1]}, "mean_optical_permittivity": {"r²SCAN+rVV10": 5.31, "r²SCAN": 5.29, "PBEsol": 5.83, "LDA": 5.81, "HSE06": 4.8}, "e33_C_per_m2": {"r²SCAN+rVV10": -2.13, "r²SCAN": -1.85, "PBEsol": -2.0, "LDA": -2.41, "HSE06": -1.71}, "e31_C_per_m2": {"r²SCAN+rVV10": -1.67, "r²SCAN": -1.88, "PBEsol": -1.48, "LDA": -1.17, "HSE06": -1.98}, "e32_C_per_m2": {"r²SCAN+rVV10": -2.12, "r²SCAN": -2.06, "PBEsol": -1.97, "LDA": -1.99, "HSE06": -1.99}, "e15_C_per_m2": {"r²SCAN+rVV10": -0.21, "r²SCAN": -0.25, "PBEsol": -0.2, "LDA": -0.12, "HSE06": -0.28}, "e24_C_per_m2": {"r²SCAN+rVV10": 0.72, "r²SCAN": 0.72, "PBEsol": 0.77, "LDA": 0.79, "HSE06": 0.64}, "d33_pm_per_V": {"r²SCAN+rVV10": -4.3, "r²SCAN": -3.1, "PBEsol": -4.2, "LDA": -5.9, "HSE06": -2.5}, "d31_pm_per_V": {"r²SCAN+rVV10": -1.9, "r²SCAN": -3.4, "PBEsol": -1.5, "LDA": 0.4, "HSE06": -4.1}, "d32_pm_per_V": {"r²SCAN+rVV10": -3.7, "r²SCAN": -3.4, "PBEsol": -3.5, "LDA": -3.6, "HSE06": -2.9}, "d15_pm_per_V": {"r²SCAN+rVV10": -2.5, "r²SCAN": -3.3, "PBEsol": -2.5, "LDA": -1.4, "HSE06": -3.8}, "d24_pm_per_V": {"r²SCAN+rVV10": 8.7, "r²SCAN": 8.9, "PBEsol": 10.0, "LDA": 9.6, "HSE06": 7.6}, "d33f_pm_per_V": {"r²SCAN+rVV10": -6.17, "r²SCAN": -5.22, "PBEsol": -5.9, "LDA": -7.03, "HSE06": -4.53}, "C11_C22_C33_GPa": {"r²SCAN+rVV10": [349, 366, 345], "r²SCAN": [329, 367, 355], "PBEsol": [340, 358, 339], "LDA": [373, 375, 343], "HSE06": [327, 387, 378]}, "C23_C13_C12_GPa": {"r²SCAN+rVV10": [120, 108, 145], "r²SCAN": [123, 102, 135], "PBEsol": [122, 112, 145], "LDA": [127, 127, 163], "HSE06": [129, 100, 133]}, "C44_C55_C66_GPa": {"r²SCAN+rVV10": [84, 82, 114], "r²SCAN": [81, 75, 108], "PBEsol": [78, 76, 108], "LDA": [82, 85, 117], "HSE06": [85, 74, 108]}, "Hill_bulk_and_shear_moduli_GPa": {"r²SCAN+rVV10": [200, 100], "r²SCAN": [196, 97], "PBEsol": [199, 95], "LDA": [213, 100], "HSE06": [201, 100]}, "gap_eV": {"r²SCAN+rVV10": 2.28, "r²SCAN": 2.24, "PBEsol": 2.0, "LDA": 2.07, "HSE06": 3.98}, "lattice_constants_A": {"r²SCAN+rVV10": [5.311, 5.113, 5.13], "r²SCAN": [5.326, 5.124, 5.146], "PBEsol": [5.294, 5.103, 5.119], "LDA": [5.249, 5.069, 5.08], "HSE06": [5.308, 5.107, 5.13]}, "what_explains_them_in_r²SCAN+rVV10": {"volume_per_cation_site_A3": 34.83, "density_g_per_cm3": 6.167, "by_element": {"Ce": {"coordination": 6.7, "bond_A": 2.265, "bader_charge_e": 2.41, "mean_born_charge_e": 5.56, "shift_against_O_pm_per_MV_per_cm": 1.36, "shift_against_O_pm_per_percent_of_strain": -2.35}, "Zr": {"coordination": 6.7, "bond_A": 2.152, "bader_charge_e": 2.69, "mean_born_charge_e": 5.44, "shift_against_O_pm_per_MV_per_cm": 1.04, "shift_against_O_pm_per_percent_of_strain": -1.37}, "O": {"coordination": 3.4, "bond_A": 2.161, "bader_charge_e": -1.33, "mean_born_charge_e": -2.73}}, "anions'_mean_polar_shift_A": 0.28, "effective_polar_frequency_per_cm": 289, "ions'_part_of_the_permittivity_33": {"linear": 25.7, "between fields of ±1 MV/cm": 25.7}, "with_the_ions_clamped": {"e33_C_per_m2": 0.66, "C33_GPa": 405}, "ions'_part_of_e33_C_per_m2": {"linear": -2.79, "between strains of ±0.5%": -2.79}}}, "tetragonal (P4₂/nmc)": {"mean_static_permittivity": {"r²SCAN+rVV10": 49.9, "r²SCAN": 61.0, "PBEsol": 52.3, "LDA": 40.0, "HSE06": 56.3}, "static_permittivity's_principal_values": {"r²SCAN+rVV10": [20.2, 64.1, 65.5], "r²SCAN": [20.0, 80.7, 82.3], "PBEsol": [21.9, 66.6, 68.4], "LDA": [22.6, 48.2, 49.3], "HSE06": [19.9, 74.2, 74.7]}, "mean_optical_permittivity": {"r²SCAN+rVV10": 5.35, "r²SCAN": 5.32, "PBEsol": 5.89, "LDA": 5.9, "HSE06": 4.86}, "Hill_bulk_and_shear_moduli_GPa": {"r²SCAN+rVV10": [188, 74]}, "gap_eV": {"r²SCAN+rVV10": 2.57, "r²SCAN": 2.51, "PBEsol": 2.28, "LDA": 2.35, "HSE06": 4.2}, "lattice_constants_A": {"r²SCAN+rVV10": [5.237, 5.122, 5.123], "r²SCAN": [5.266, 5.134, 5.135], "PBEsol": [5.21, 5.109, 5.109], "LDA": [5.143, 5.07, 5.071], "HSE06": [5.239, 5.114, 5.115]}, "share_of_Hf_and_Zr_with_eight_bonds_of_those_that_vacancies_allow": {"r²SCAN+rVV10": 1.0, "r²SCAN": 1.0, "PBEsol": 1.0, "LDA": 1.0, "HSE06": 1.0}, "what_explains_them_in_r²SCAN+rVV10": {"volume_per_cation_site_A3": 34.36, "density_g_per_cm3": 6.251, "by_element": {"Ce": {"coordination": 7.3, "bond_A": 2.281, "bader_charge_e": 2.4, "mean_born_charge_e": 5.37, "shift_against_O_pm_per_MV_per_cm": 1.35}, "Zr": {"coordination": 6.8, "bond_A": 2.165, "bader_charge_e": 2.7, "mean_born_charge_e": 5.52, "shift_against_O_pm_per_MV_per_cm": 2.47}, "O": {"coordination": 3.4, "bond_A": 2.177, "bader_charge_e": -1.33, "mean_born_charge_e": -2.75}}, "anions'_mean_tetragonal_shift_along_a_b_c_A": [0.25, 0.0, 0.0], "effective_polar_frequency_per_cm": 206, "ions'_part_of_the_permittivity_33": {"linear": 58.9, "between fields of ±1 MV/cm": 58.5}}}, "monoclinic (P2₁/c)": {"mean_static_permittivity": {"r²SCAN+rVV10": 21.5, "r²SCAN": 21.8, "PBEsol": 22.3, "LDA": 21.1, "HSE06": 20.8}, "static_permittivity's_principal_values": {"r²SCAN+rVV10": [17.8, 22.4, 24.3], "r²SCAN": [18.3, 22.6, 24.5], "PBEsol": [18.6, 23.0, 25.2], "LDA": [17.5, 21.8, 23.9], "HSE06": [17.8, 21.4, 23.2]}, "mean_optical_permittivity": {"r²SCAN+rVV10": 5.13, "r²SCAN": 5.08, "PBEsol": 5.58, "LDA": 5.59, "HSE06": 4.62}, "Hill_bulk_and_shear_moduli_GPa": {"r²SCAN+rVV10": [150, 86]}, "gap_eV": {"r²SCAN+rVV10": 2.36, "r²SCAN": 2.31, "PBEsol": 2.08, "LDA": 2.14, "HSE06": 4.05}, "lattice_constants_A": {"r²SCAN+rVV10": [5.319, 5.181, 5.27], "r²SCAN": [5.372, 5.21, 5.262], "PBEsol": [5.334, 5.186, 5.245], "LDA": [5.269, 5.142, 5.216], "HSE06": [5.374, 5.205, 5.228]}, "what_explains_them_in_r²SCAN+rVV10": {"angles_deg": [90.0, 90.0, 98.6], "volume_per_cation_site_A3": 35.9, "density_g_per_cm3": 5.983, "by_element": {"Ce": {"coordination": 6.7, "bond_A": 2.257, "bader_charge_e": 2.41, "mean_born_charge_e": 5.53, "shift_against_O_pm_per_MV_per_cm": 0.73}, "Zr": {"coordination": 6.7, "bond_A": 2.148, "bader_charge_e": 2.68, "mean_born_charge_e": 5.36, "shift_against_O_pm_per_MV_per_cm": 0.61}, "O": {"coordination": 3.4, "bond_A": 2.159, "bader_charge_e": -1.32, "mean_born_charge_e": -2.69}}, "effective_polar_frequency_per_cm": 332, "ions'_part_of_the_permittivity_33": {"linear": 17.1, "between fields of ±1 MV/cm": 17.1}}}}, "changes": {"from": "ZrO2 with Ce on 12.5% of the cation sites, stress-free", "the polar phase's mean static permittivity": {"r²SCAN+rVV10": -0.2, "r²SCAN": -0.2, "PBEsol": -0.2, "LDA": -0.3, "HSE06": -0.1, "methods_agree_on_the_sign": "too close to tell"}, "the polar phase's e33, in C/m²": {"r²SCAN+rVV10": -0.29, "r²SCAN": -0.26, "PBEsol": -0.33, "LDA": -0.51, "HSE06": -0.22, "methods_agree_on_the_sign": "yes"}, "the polar phase's d33 with its plane clamped, in pm/V": {"r²SCAN+rVV10": -1.13, "r²SCAN": -0.92, "PBEsol": -1.23, "LDA": -1.95, "HSE06": -0.69, "methods_agree_on_the_sign": "yes"}, "the tetragonal phase's mean static permittivity": {"r²SCAN+rVV10": 3.7, "r²SCAN": 6.3, "PBEsol": 4.6, "LDA": 2.5, "HSE06": 5.2, "methods_agree_on_the_sign": "yes"}, "the monoclinic phase's mean static permittivity": {"r²SCAN+rVV10": 0.0, "r²SCAN": 0.0, "PBEsol": 0.0, "LDA": 0.1, "HSE06": 0.0, "methods_agree_on_the_sign": "too close to tell"}}, "r²SCAN+rVV10_structure_of_the_polar_phase": {"cell_A": [[10.622, 0.0, 0.0], [0.0, 10.225, 0.0], [0.0, 0.0, 10.261]], "fractional_positions": {"Ce": "0.9874 0.9953 0.9946; 0.9908 0.9978 0.4975; 0.0105 0.7479 0.7429; 0.0132 0.2597 0.2506", "Zr": "0.0149 0.7544 0.2480; 0.9846 0.4916 0.0028; 0.9830 0.4898 0.4994; 0.0160 0.2644 0.7521; 0.7593 0.9939 0.7470; 0.7602 0.9866 0.2502; 0.7330 0.7584 0.0009; 0.7333 0.7591 0.5021; 0.7632 0.4880 0.7523; 0.7617 0.4951 0.2487; 0.7302 0.2603 0.0011; 0.7294 0.2607 0.5001; 0.4842 0.9915 0.0004; 0.4838 0.9929 0.5009; 0.5158 0.7577 0.7504; 0.5155 0.7580 0.2507; 0.4854 0.4932 0.0012; 0.4855 0.4922 0.5008; 0.5148 0.2573 0.7512; 0.5148 0.2570 0.2506; 0.2685 0.9899 0.7515; 0.2680 0.9889 0.2506; 0.2377 0.7569 0.0011; 0.2402 0.7550 0.4948; 0.2688 0.4907 0.7516; 0.2685 0.4920 0.2514; 0.2397 0.2610 0.9982; 0.2383 0.2627 0.5046", "O": "0.8554 0.8609 0.8745; 0.8719 0.8590 0.6234; 0.8630 0.8487 0.3725; 0.8772 0.8505 0.1274; 0.9302 0.5765 0.8266; 0.8244 0.5978 0.5796; 0.9348 0.5861 0.3166; 0.8157 0.5927 0.0707; 0.8642 0.3502 0.8761; 0.8827 0.3592 0.6268; 0.8575 0.3643 0.3802; 0.8777 0.3637 0.1223; 0.9300 0.0909 0.8002; 0.8081 0.0960 0.5678; 0.9281 0.0781 0.3070; 0.8126 0.0975 0.0747; 0.6119 0.8929 0.8738; 0.6309 0.8946 0.6233; 0.6145 0.8928 0.3746; 0.6321 0.8936 0.1232; 0.6841 0.6581 0.8213; 0.5697 0.6570 0.5723; 0.6819 0.6585 0.3231; 0.5681 0.6578 0.0743; 0.6147 0.3934 0.8748; 0.6332 0.3942 0.6250; 0.6119 0.3934 0.3740; 0.6321 0.3940 0.1252; 0.6791 0.1592 0.8229; 0.5634 0.1602 0.5732; 0.6818 0.1590 0.3214; 0.5643 0.1591 0.0714; 0.3680 0.8547 0.8749; 0.3881 0.8570 0.6239; 0.3684 0.8569 0.3739; 0.3871 0.8568 0.1247; 0.4358 0.5909 0.8226; 0.3202 0.5911 0.5732; 0.4334 0.5930 0.3249; 0.3209 0.5915 0.0719; 0.3678 0.3568 0.8737; 0.3855 0.3571 0.6250; 0.3670 0.3553 0.3745; 0.3858 0.3568 0.1241; 0.4313 0.0922 0.8237; 0.3168 0.0920 0.5735; 0.4332 0.0906 0.3216; 0.3157 0.0910 0.0728; 0.1271 0.8905 0.8724; 0.1453 0.8876 0.6229; 0.1212 0.8842 0.3693; 0.1403 0.8873 0.1274; 0.1869 0.6508 0.8263; 0.0724 0.6574 0.5526; 0.1868 0.6583 0.3127; 0.0648 0.6615 0.0654; 0.1174 0.3922 0.8783; 0.1347 0.4003 0.6298; 0.1243 0.3997 0.3817; 0.1389 0.4007 0.1240; 0.1811 0.1566 0.8212; 0.0673 0.1778 0.5710; 0.1824 0.1479 0.3352; 0.0739 0.1713 0.0643"}}, "run_times": ["one phase's search with PET-MAD, and its r²SCAN+rVV10 relaxations in our DFT code, 6 runs (96 atoms): 169 to 386 s each on 8 vCPUs (AMD EPYC, AMD EPYC 9755, Intel Xeon).", "r²SCAN+rVV10 relaxations and responses to fields and strains, for 3 phases, in our DFT code (96 atoms): 3,126 s on 16 vCPUs (AMD EPYC).", "the phases relaxed again in r²SCAN, in our DFT code, with steps from PET-MAD (96 atoms): 169 s on 8 vCPUs (AMD EPYC).", "r²SCAN relaxations and responses to fields and strains, for 3 phases, in our DFT code (96 atoms): 2,616 s on 16 vCPUs (Intel Xeon).", "the phases relaxed again in PBEsol, in our DFT code, with steps from PET-MAD (96 atoms): 488 s on 8 vCPUs (Intel Xeon).", "PBEsol relaxations and responses to fields and strains, for 3 phases, in our DFT code (96 atoms): 2,256 s on 16 vCPUs (Intel Xeon).", "the phases relaxed again in LDA, in our DFT code, with steps from PET-MAD (96 atoms): 499 s on 8 vCPUs (Intel Xeon).", "LDA relaxations and responses to fields and strains, for 3 phases, in our DFT code (96 atoms): 1,096 s on 16 vCPUs (AMD EPYC).", "HSE06 relaxations and responses to fields and strains, for 3 phases, in our DFT code (96 atoms): 46,209 s on 16 vCPUs (Intel Xeon)."]}